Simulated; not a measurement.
{"conductor": "Al3Ti (D022)", "space_group": "I4/mmm (139)", "shape": "a free-standing (001) film with both faces ending in Al", "atoms_in_the_bare_cut's_repeat": "Al14Ti4", "nominal_thickness_nm_at_r²SCAN's_lattice": 1.93, "series": ["The (001) films of Al3Ti (D022) with both faces ending in Al", "Conductors' bare films of about 1.8 nm in thickness"], "about": "The ballistic conductance counts the channels that are open along the current, with the atoms at rest. It's the most that this perfect periodic structure could pass, with ideal contacts, and isn't a resistivity: a real line conducts far less once it's longer than a mean free path, and roughness can scatter its surface's states most.", "method": "Plane-wave PAW DFT in VASP, in r²SCAN, PBEsol and RPBE, at 450 eV, with the datasets Al and Ti_pv, about 15 Å of vacuum and no dipole correction. The structure is r²SCAN's, and in PBEsol and RPBE it's scaled evenly to that method's own bulk volume, without being relaxed again. The self-consistent run, which gives the work function, has a Gaussian smearing of 0.06 eV, and k-points that span 60 Å or more. In its fixed potential we took the bands and their slopes at 614 k-points in r²SCAN, on a mesh that is 3 times as fine near the Fermi level. Our own script then continued each level linearly across its cell of that mesh, found the chemical potential at 300 K, and averaged the number of open channels over the electrons' energies. The bulk's values are calculated likewise, along the same direction. The nominal thickness is that of a layer that holds the conductor's atoms at the bulk's mean volume for an atom. The excess energy is at 0 K, over as much of the bulk crystal as its atoms make, with the rest as Al metal. That is a lower bound, as the conductor may form a richer compound before it can stand beside that element. 1 fΩ m² is 10⁻¹⁵ Ω m², and one quantum is 77.5 µS.", "structure_found_by": "It's a flat cut through the crystal. It keeps r²SCAN's bulk lattice along its plane, in the shortest repeat. PBEsol relaxed all its atoms, both as cut and from a shaken start with no symmetry. The shaken one ended no lower, to within 7 meV, so r²SCAN then relaxed the other. Longer repeats and other packings weren't searched, so it needn't be the lowest form, and a real film might reconstruct or break up. r²SCAN's relaxation has 0.1 eV of smearing, and k-points that span 40 Å or more. With those it also tried a start with parallel moments and one with mixed signs. No moment of 0.1 μB stayed that lowers the cell by 3 meV, so the final runs start with no spin.", "tests": "Our sums gave free electrons' exact conductance within 1% in one, two and three dimensions, but they can miscount at a node or a small gap, usually upwards, unless the mesh there is very fine. Several metals' bulk conductances are within about 1% of those that a second code, our DFT code, gave by another method, and CoSi's and CuAl2's within 3%. A finer mesh moved most tested bulks' by at most about 1%. In seven films, of Cu, Ru, Mo, NiAl, MoP, CoSi and NbAs, a cutoff of 600 eV, 5 Å more vacuum, denser k-points or a finer mesh for the bands moved r²SCAN's conductance by at most 1.1%, its excess energy by 0.4% and its work function by 0.03 eV (0.7%). ", "lab_check": "The conductance hasn't been checked against measurements. The work functions missed our check, on 24 clean faces of ten elements, in films of 1.5 nm or more, against Derry, Kern and Worth's recommended values (as arXiv:1902.07811 quotes them). On average r²SCAN's were 0.28 eV (5.9%) off, PBEsol's 0.20 eV (4.2%) and RPBE's 0.41 eV (8.7%), mostly too low, where our mark was 5%. Their changes between faces were 38 to 43% off, against a mark of 35%, though about 89% had the right sign.", "results": {"r²SCAN": {"ballistic_conductance_along": {"[010]": {"in_quanta_of_2e2_over_h_per_nm_of_width": 8.15, "per_area_of_the_cross_section_per_fOhm_m2": 0.328, "the_bulk's_per_fOhm_m2": 0.551, "over_the_bulk's": 0.596, "quanta_with_the_chemical_potential_shifted_by_eV": {"-0.2": 10.1, "-0.1": 9.25, "+0.1": 8.72, "+0.2": 9.38}, "conductivity_over_the_bulk's_if_all_states_had_one_lifetime": 0.48}, "[110]": {"in_quanta_of_2e2_over_h_per_nm_of_width": 7.9, "per_area_of_the_cross_section_per_fOhm_m2": 0.318, "the_bulk's_per_fOhm_m2": 0.494, "over_the_bulk's": 0.644, "quanta_with_the_chemical_potential_shifted_by_eV": {"-0.2": 9.46, "-0.1": 8.8, "+0.1": 8.16, "+0.2": 8.57}, "conductivity_over_the_bulk's_if_all_states_had_one_lifetime": 0.48}}, "density_of_states_at_the_chemical_potential_per_eV_and_atom_of_the_conductor": 0.345, "the_bulk's_density_of_states": 0.395, "work_function_eV": 4.19, "excess_energy_eV_per_atom": 0.135, "excess_energy_per_nominal_surface_J_m2": 1.34}, "PBEsol": {"lengths_scaled_by": 0.999, "ballistic_conductance_along": {"[010]": {"in_quanta_of_2e2_over_h_per_nm_of_width": 7.89, "per_area_of_the_cross_section_per_fOhm_m2": 0.318, "the_bulk's_per_fOhm_m2": 0.55, "over_the_bulk's": 0.578, "quanta_with_the_chemical_potential_shifted_by_eV": {"-0.2": 10.3, "-0.1": 9.26, "+0.1": 8.78, "+0.2": 9.45}, "conductivity_over_the_bulk's_if_all_states_had_one_lifetime": 0.471}, "[110]": {"in_quanta_of_2e2_over_h_per_nm_of_width": 7.64, "per_area_of_the_cross_section_per_fOhm_m2": 0.308, "the_bulk's_per_fOhm_m2": 0.49, "over_the_bulk's": 0.629, "quanta_with_the_chemical_potential_shifted_by_eV": {"-0.2": 9.6, "-0.1": 8.86, "+0.1": 8.16, "+0.2": 8.62}, "conductivity_over_the_bulk's_if_all_states_had_one_lifetime": 0.471}}, "density_of_states_at_the_chemical_potential_per_eV_and_atom_of_the_conductor": 0.351, "the_bulk's_density_of_states": 0.424, "work_function_eV": 4.23, "excess_energy_eV_per_atom": 0.137, "excess_energy_per_nominal_surface_J_m2": 1.36}, "RPBE": {"lengths_scaled_by": 1.0133, "ballistic_conductance_along": {"[010]": {"in_quanta_of_2e2_over_h_per_nm_of_width": 8.6, "per_area_of_the_cross_section_per_fOhm_m2": 0.342, "the_bulk's_per_fOhm_m2": 0.537, "over_the_bulk's": 0.637, "quanta_with_the_chemical_potential_shifted_by_eV": {"-0.2": 10.3, "-0.1": 9.31, "+0.1": 9.16, "+0.2": 9.78}, "conductivity_over_the_bulk's_if_all_states_had_one_lifetime": 0.498}, "[110]": {"in_quanta_of_2e2_over_h_per_nm_of_width": 8.27, "per_area_of_the_cross_section_per_fOhm_m2": 0.329, "the_bulk's_per_fOhm_m2": 0.479, "over_the_bulk's": 0.686, "quanta_with_the_chemical_potential_shifted_by_eV": {"-0.2": 9.55, "-0.1": 8.81, "+0.1": 8.41, "+0.2": 8.98}, "conductivity_over_the_bulk's_if_all_states_had_one_lifetime": 0.498}}, "density_of_states_at_the_chemical_potential_per_eV_and_atom_of_the_conductor": 0.423, "the_bulk's_density_of_states": 0.438, "work_function_eV": 4.11, "excess_energy_eV_per_atom": 0.119, "excess_energy_per_nominal_surface_J_m2": 1.14}}, "agreement_on_the_conductance_per_area": {"[010]": {"range_across_methods_as_percent_of_their_mean": 7, "it_is": "below the bulk's in every method"}, "[110]": {"range_across_methods_as_percent_of_their_mean": 6, "it_is": "below the bulk's in every method"}}, "inside_the_film": {"about": "In r²SCAN. The shares of the conductance along [010] weigh each state by its projections on the atoms' spheres, which favour d orbitals.", "layers": 9, "spacings_of_the_top_layers_in_the_bulk_and_here_A": [[2.139, 2.041], [2.139, 2.107], [2.139, 2.138]], "percent_of_the_conductance_by_layer_from_the_top": [["Al2", 2.5], ["AlTi", 19.6], ["Al2", 1.9], ["AlTi", 24.6], ["Al2", 2.6], ["AlTi", 24.6], ["Al2", 1.9], ["AlTi", 19.6], ["Al2", 2.5]]}, "structure_in_r²SCAN": {"repeat_A": [[3.8223, 0.0, 0.0], [0.0, 3.8223, 0.0]], "currents'_directions": {"[010]": [1.0, 0.0, 0.0], "[110]": [0.707, -0.707, 0.0]}, "atoms_A": [["Al", 3.822, 1.911, 7.638], ["Al", 1.911, 0.0, 7.638], ["Al", 3.822, 0.0, 9.736], ["Ti", 1.911, 1.911, 9.622], ["Al", 1.911, 0.0, 11.786], ["Al", 3.822, 1.911, 11.786], ["Al", 1.911, 1.911, 13.939], ["Ti", 3.822, 0.0, 13.908], ["Al", 3.822, 1.911, 16.05], ["Al", 1.911, 0.0, 16.05], ["Al", 3.822, 0.0, 18.161], ["Ti", 1.911, 1.911, 18.192], ["Al", 1.911, 0.0, 20.314], ["Al", 3.822, 1.911, 20.314], ["Al", 1.911, 1.911, 22.364], ["Ti", 3.822, 0.0, 22.478], ["Al", 3.822, 1.911, 24.462], ["Al", 1.911, 0.0, 24.462]]}, "run_times": ["r²SCAN relaxation of a bulk crystal, in VASP, 4 runs (1 to 4 atoms): 12 to 144 s each on 16 vCPUs (AMD EPYC).", "r²SCAN bands of a bulk crystal, in VASP (4 atoms): 1,360 s on 32 vCPUs (Intel Xeon).", "PBEsol relaxation of a bulk crystal, in VASP, 4 runs (1 to 4 atoms): 6 to 29 s each on 16 vCPUs (AMD EPYC, Intel Xeon).", "PBEsol bands of a bulk crystal, in VASP (4 atoms): 480 s on 32 vCPUs (AMD EPYC).", "RPBE relaxation of a bulk crystal, in VASP, 4 runs (1 to 4 atoms): 6 to 50 s each on 16 vCPUs (AMD EPYC).", "RPBE bands of a bulk crystal, in VASP (4 atoms): 1,020 s on 32 vCPUs (AMD EPYC).", "PBEsol relaxation of a film, in VASP, 2 runs (18 atoms): 234 to 714 s each on 16 vCPUs (AMD EPYC).", "r²SCAN relaxation of a film, in VASP (18 atoms): 268 s on 16 vCPUs (AMD EPYC).", "r²SCAN single point of a film, in VASP, 2 runs (18 atoms): 477 to 492 s each on 16 vCPUs (AMD EPYC).", "r²SCAN bands of a film, in VASP (18 atoms): 7,040 s on 16 vCPUs (AMD EPYC).", "r²SCAN single point of a bulk crystal, in VASP, 2 runs (1 to 4 atoms): 20 to 189 s each on 16 vCPUs (AMD EPYC).", "PBEsol bands of a film, in VASP (18 atoms): 2,217 s on 16 vCPUs (AMD EPYC).", "PBEsol single point of a bulk crystal, in VASP, 2 runs (1 to 4 atoms): 5 to 34 s each on 16 vCPUs (AMD EPYC).", "RPBE bands of a film, in VASP (18 atoms): 2,428 s on 16 vCPUs (AMD EPYC).", "RPBE single point of a bulk crystal, in VASP, 2 runs (1 to 4 atoms): 37 to 52 s each on 16 vCPUs (AMD EPYC)."]}